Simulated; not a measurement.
{"material": "amorphous As₃₆Se₆₄", "nominal_atomic_percent": {"As": 36.0, "Se": 64.0}, "how_its_cells_were_made": "A learned potential (a NEP) cooled 6 melts of about 100 atoms (starting temperature 1200 K) at 0.7 K/ps, under 0.3 GPa, and another, PET-MAD, annealed them. VASP, in r²SCAN+rVV10 without spin, then relaxed each glass's atoms and volume at 0 K. The melts were cooled under a load, which was chosen to bring six trial glasses near their measured densities. So fast a quench leaves more disorder than a real glass has, and the composition may really crystallise or unmix.", "cell": "Number 3 of 6. One cell's values scatter about the glass's.", "atoms_in_the_cell": {"As": 36, "Se": 64}, "structure": {"method": "A learned potential's quench, last relaxed in r²SCAN+rVV10 by our DFT code.", "cubic_cell_side_angstrom": 14.206, "positions_angstrom": {"As": [[11.06, 4.83, 4.16], [7.41, 3.91, 0.54], [12.85, 12.03, 9.58], [7.66, 0.64, 11.38], [4.16, 13.86, 11.1], [8.63, 10.38, 6.1], [0.13, 10.53, 1.42], [11.25, 9.33, 8.24], [1.67, 11.56, 4.43], [4.75, 5.39, 2.33], [5.81, 13.22, 2.73], [5.53, 4.14, 9.27], [3.17, 8.91, 9.11], [11.02, 1.76, 12.2], [7.72, 1.28, 4.35], [3.05, 10.0, 5.91], [8.91, 3.7, 10.05], [3.42, 11.91, 0.12], [2.36, 5.29, 13.34], [1.23, 4.78, 8.03], [1.0, 1.31, 9.93], [12.11, 13.18, 0.41], [7.02, 12.48, 14.04], [0.17, 7.86, 7.0], [5.59, 8.95, 3.84], [4.86, 2.68, 6.14], [8.76, 9.71, 2.23], [7.26, 7.27, 0.37], [0.57, 11.13, 10.92], [1.25, 0.4, 6.61], [13.88, 7.01, 1.14], [1.14, 3.6, 1.99], [12.04, 1.45, 3.06], [8.7, 9.64, 10.59], [5.16, 10.28, 11.32], [11.7, 10.2, 12.7]], "Se": [[11.51, 7.59, 0.7], [0.83, 6.91, 9.13], [5.49, 1.41, 12.2], [11.19, 9.34, 2.33], [7.58, 5.39, 9.0], [2.29, 5.7, 2.28], [1.86, 0.14, 11.83], [7.21, 0.83, 2.01], [10.12, 8.44, 12.09], [13.33, 9.23, 11.25], [5.14, 10.95, 5.21], [13.24, 4.77, 1.82], [8.53, 11.48, 3.86], [10.76, 4.99, 10.82], [6.67, 3.45, 4.78], [11.81, 1.28, 5.43], [7.39, 5.53, 12.94], [9.02, 11.22, 0.33], [10.02, 2.73, 8.1], [4.98, 3.6, 0.78], [0.2, 12.94, 1.22], [9.16, 13.52, 8.45], [12.69, 1.2, 13.86], [10.91, 10.9, 6.38], [0.3, 6.58, 13.05], [3.15, 8.87, 11.53], [7.59, 12.03, 7.67], [7.84, 5.68, 2.14], [12.67, 3.47, 5.47], [0.15, 12.57, 6.03], [13.96, 3.16, 10.87], [5.5, 10.64, 0.26], [4.9, 10.66, 8.96], [8.21, 1.36, 7.57], [12.02, 7.39, 7.05], [1.2, 10.35, 8.74], [9.05, 8.39, 8.51], [10.16, 3.02, 2.8], [14.12, 10.06, 3.8], [2.53, 4.66, 10.97], [6.75, 8.41, 11.3], [10.87, 4.05, 12.97], [4.88, 7.37, 0.91], [10.91, 13.65, 2.45], [8.89, 7.43, 5.19], [6.5, 7.35, 5.42], [0.65, 5.76, 5.88], [4.53, 4.83, 7.19], [4.37, 0.61, 8.89], [2.8, 2.99, 4.88], [13.16, 0.16, 9.19], [7.36, 12.45, 11.62], [2.95, 13.28, 7.77], [1.6, 3.08, 13.88], [9.45, 5.24, 5.92], [3.44, 8.06, 4.51], [3.77, 13.83, 1.5], [13.32, 3.65, 8.62], [5.8, 14.11, 4.98], [11.15, 12.15, 11.32], [9.04, 0.92, 13.37], [2.17, 0.78, 4.42], [4.53, 5.9, 10.54], [2.51, 10.16, 1.52]]}}, "density": {"method": "The volume that VASP's r²SCAN+rVV10 gave after the learned potential's quench.", "known_error": "It was about 4% under the measured density in 32 chalcogenide glasses and films.", "g_per_cm3": 4.49}, "thermal_conductivity": {"method": "Calculated by the harmonic theory of Allen and Feldman, in r²SCAN+rVV10 without spin, by our plane-wave PAW DFT code. That relaxed the cell's atoms again at its volume, to 0.003 eV/Å, and found its force constants by perturbation theory, at 300 eV and Γ. They were interpolated to 4×4×4 wavevectors, with the long-ranged forces of the Born charges. A mode's diffusivity sums its couplings to the others by the heat flux, and we gave that sum's delta function a Gaussian's standard deviation of 0.37 meV, which is four spacings of the lower half of the modes. The modes have Bose–Einstein statistics, and the structure is frozen at every temperature. Anharmonicity, the long free paths of sound waves, any electrons' heat and a film's interfaces are left out.", "known_error": "It usually reads low, and it failed its check on changes. For about 35 chalcogenide glasses and films at room temperature, it gave a median of about 0.75 of the measured value, and 0.6 to 1.15 for eight in ten. Most bulk selenides read about 0.7, as did Ge₂Sb₂Te₅, the best-measured film, while one laboratory's films and two Te-rich glasses mostly read high. It followed the changes among bulk Ge–Ga–Se glasses, but among like tellurides it did worse than assuming none. Other temperatures are unchecked, and many such glasses soften or crystallise below 600 K.", "at_300_k_w_per_m_k": 0.167, "along_x_y_and_z_at_300_k_w_per_m_k": [0.196, 0.16, 0.146], "by_temperature_w_per_m_k": {"100 K": 0.15, "150 K": 0.16, "200 K": 0.164, "250 K": 0.166, "300 K": 0.167, "400 K": 0.169, "500 K": 0.169, "600 K": 0.17}}, "dielectric_response": {"method": "Perturbation theory in r²SCAN+rVV10 by our DFT code, on one shifted k-point, with the ions' part from the harmonic modes at Γ. One soft mode can dominate that part in a cell.", "known_error": "These weren't checked against measurements, and defect levels in a quenched cell's gap can inflate them. In 99 chalcogenide cells the electronic constant was a median 6% above that of a method in VASP, and the static one 9%.", "electronic_dielectric_constant": 8.48, "static_dielectric_constant": 11.6, "mean_born_charges_e": {"As": 1.76, "Se": -0.99}}, "run_times": ["r²SCAN+rVV10 relaxation, perturbation theory with a field and Allen–Feldman sums in our DFT code (100 atoms): 1,057 s on 16 vCPUs (AMD EPYC)."]}